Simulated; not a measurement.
{"formula": "LaZn3In", "space_group": "Cmme", "property": "plasma frequency and Fermi velocity", "method": {"name": "r²SCAN", "program": "The DFT code and BoltzTraP2 26.3.1", "known_error": "In our tests on 28 metals, its plasma frequencies missed the measured ones by 13% in the median and were mostly too high, most of all in the magnets Fe and FeSn, at 1.7 and 2.6 times the measured."}, "notes": ["BoltzTraP2 interpolated the bands from 2827 irreducible k-points. The sums over the Fermi surface are at 300 K, without spin–orbit coupling. The plasma frequency is Drude's, unscreened. All electrons are taken to have one mean free path λ, which isn't calculated. Correlations that make electrons heavier are left out."], "values": {"plasma_frequency_eV": 4.68, "rms_fermi_velocity_1e5_m_per_s": 6.65, "resistivity_times_mean_free_path_1e-16_ohm_m2": 15.9, "lowest_plasma_frequency_eV": 4.53, "highest_plasma_frequency_eV": 4.81, "resistivity_times_mean_free_path_along_best_axis_1e-16_ohm_m2": 14.5, "resistivity_times_mean_free_path_along_worst_axis_1e-16_ohm_m2": 17.4}, "structure": {"cell": {"a": 6.244, "b": 10.834, "c": 6.208}, "sites": [["La", "4g", 0, 0.25, 0.2515], ["Zn", "4a", 0.25, 0, 0], ["Zn", "8m", 0, 0.1366, 0.7746], ["In", "4b", 0.25, 0, 0.5]], "relaxed_in": "r²SCAN", "starting_structure": "a calculated one from the Alexandria database"}, "ground_state": {"method": "r²SCAN", "program": "dft", "energy_above_hull_meV_per_atom": 1, "magnetic_order": "none"}, "notes_on_the_results": {"notes": ["The plasma frequency is 4.81 eV along b, 4.71 along a and 4.53 along c, with a root mean square of 4.68. On their own k-mesh, these sums have 0.40 states per eV and atom at the Fermi level.", "The resistivity times λ is 14.5 × 10⁻¹⁶ Ω m² along b, 16.0 along a and 17.4 along c, with a harmonic mean of 15.9."]}, "run_times": {"this_property": ["r²SCAN single point with band energies, 10 runs (10 atoms, 240 k-points): from 11 s (bands at 72 k-points) to 40 s (bands at 1,413 k-points) on 16 vCPUs (AMD EPYC), summing to 4.0 min.", "BoltzTraP2, band interpolation and Boltzmann transport, 5 runs (10 atoms, 6 bands): from 5 s (170 irreducible k-points) to 71 s (2,827 irreducible k-points) on 4 vCPUs (AMD EPYC), summing to 1.7 min.", "Together these used 71 vCPU-minutes."]}}